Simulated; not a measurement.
{"series": "Si atoms through sheets with no defect", "what_changes": "the sheet", "about": "These values are gathered from the members' own records, and the series may have further members that aren't given here. A pair of members is compared in the methods that have both. The methods disagree on it if two put it in opposite orders, each by more than any stated margin, and it's otherwise too close to tell if one is within that margin. Signs are counted likewise. A percentage is null where the mean size is within the margin. Agreement between methods doesn't show that they're right.", "quantities": [{"quantity": "the barrier for one neutral atom to pass through, from where it lands on the upper face (0 where it falls into the opening; a low one can hide a deep trap, as it leaves out the energy to get away), in eV", "methods_and_checks": ["Plane-wave PAW DFT in VASP 6.6.1, on a neutral, free-standing sheet. r²SCAN+rVV10 (in TaS₂ and NbS₂, rev-vdW-DF2) relaxed the minima and paths, which the learned potential PET-MAD-S 1.6 proposed, and the other functionals are single points at its structures. Energies are static, with no zero-point terms. This kind missed its only measured barrier: r²SCAN+rVV10 gives 4.2 eV for H through flat graphene, four times the 1.0 eV that one lab infers for it (Sun et al., arXiv:1912.09220), perhaps of another process. H's binding to graphene is within 3% of a value inferred from its lifetime on graphite, and Si's bond in graphene's vacancy within 4% of its imaged length. Six of seven observed sites or moments are right. The exception is H on h-BN, which is seen on B in a thin film, and here rests unbonded. Nothing is checked for the chalcogenides, or for a barrier at a defect. The search can miss a lower path or minimum. Two random cases that were searched again, harder and from another seed, gave the same within 1 meV, which is too few to say how often. The cell's size is still untested for atoms. The other functionals are at the main one's lattice constant, so part of their spread is strain. In graphene and h-BN, RPBE gains about 0.8 eV for each Å by which the sheet's bonds lengthen in all, which can be most of a low barrier, and rev-vdW-DF2 a third of that. "], "members": [{"member": "graphene", "note": "In r²SCAN+rVV10 the top lies 6.0 eV over the free atom, so a landed atom leaves the sheet more easily than it passes, unless leaving has as high a barrier, which wasn't calculated. In r²SCAN+rVV10 the cell's moment is 2 μB at the upper landing and 0 at the top, so the barrier assumes that the spin changes freely on the way.", "r²SCAN+rVV10": 6.59, "HSE06+D3(BJ)": 6.99, "rev-vdW-DF2": 6.33, "RPBE+D3(0)": 6.04}, {"member": "hexagonal bilayer SiO₂", "note": "In r²SCAN+rVV10 the top lies 0.6 eV over the free atom, so a landed atom leaves the sheet more easily than it passes, unless leaving has as high a barrier, which wasn't calculated. The guest is one of the sheet's own elements, so it can fill an empty site, or change places with one of the sheet's atoms. Only its own passage was searched, and such an exchange may be far easier, so no rate is given.", "r²SCAN+rVV10": 0.91, "HSE06+D3(BJ)": 0.91, "rev-vdW-DF2": 0.81, "RPBE+D3(0)": 1.09}, {"member": "monolayer 1H-MoS₂", "note": "In r²SCAN+rVV10 the top lies 1.0 eV over the free atom, so a landed atom leaves the sheet more easily than it passes, unless leaving has as high a barrier, which wasn't calculated. In r²SCAN+rVV10 the cell's moment is 2 μB at the upper landing and 0 at the top, so the barrier assumes that the spin changes freely on the way.", "r²SCAN+rVV10": 2.51, "HSE06+D3(BJ)": 1.95, "rev-vdW-DF2": 2.59, "RPBE+D3(0)": 2.7}, {"member": "monolayer 1H-WSe₂", "note": "A trap lies on the path, out of which the atom has to climb about 2.7 eV in r²SCAN+rVV10, more than the barrier from above. In r²SCAN+rVV10 the top lies 0.3 eV over the free atom, so a landed atom leaves the sheet more easily than it passes, unless leaving has as high a barrier, which wasn't calculated. In r²SCAN+rVV10 the cell's moment is 2 μB at the upper landing and 0 at the top, so the barrier assumes that the spin changes freely on the way.", "r²SCAN+rVV10": 1.49, "HSE06+D3(BJ)": 1.18, "rev-vdW-DF2": 1.47, "RPBE+D3(0)": 1.72}, {"member": "monolayer 1H-WS₂", "note": "In r²SCAN+rVV10 the top lies 2.0 eV over the free atom, so a landed atom leaves the sheet more easily than it passes, unless leaving has as high a barrier, which wasn't calculated. In r²SCAN+rVV10 the cell's moment is 2 μB at the upper landing and 0 at the top, so the barrier assumes that the spin changes freely on the way.", "r²SCAN+rVV10": 3.28, "HSE06+D3(BJ)": 2.91, "rev-vdW-DF2": 3.31, "RPBE+D3(0)": 3.52}, {"member": "monolayer h-BN", "note": "In r²SCAN+rVV10 the top lies 4.7 eV over the free atom, so a landed atom leaves the sheet more easily than it passes, unless leaving has as high a barrier, which wasn't calculated. In r²SCAN+rVV10 the cell's moment is 2 μB at the upper landing and 0 at the top, so the barrier assumes that the spin changes freely on the way.", "r²SCAN+rVV10": 5.47, "HSE06+D3(BJ)": 5.72, "rev-vdW-DF2": 5.12, "RPBE+D3(0)": 4.94}], "agreement": {"margin": 0.1, "all methods": {"on_each_member's_sign": {"agree": 6, "disagree": 0}, "on_each_pair's_order": {"agree": 15, "disagree": 0}}, "HSE06+D3(BJ) against r²SCAN+rVV10": {"on_each_member's_sign": {"agree": 6, "disagree": 0}, "on_each_pair's_order": {"agree": 15, "disagree": 0}, "mean_difference": -0.0983, "mean_absolute_difference_as_percent_of_the_mean_size": 9.3, "mean_absolute_difference_in_changes_between_members_as_percent_of_their_mean_size": 17.0}, "rev-vdW-DF2 against r²SCAN+rVV10": {"on_each_member's_sign": {"agree": 6, "disagree": 0}, "on_each_pair's_order": {"agree": 15, "disagree": 0}, "mean_difference": -0.103, "mean_absolute_difference_as_percent_of_the_mean_size": 4.1, "mean_absolute_difference_in_changes_between_members_as_percent_of_their_mean_size": 7.5}, "RPBE+D3(0) against r²SCAN+rVV10": {"on_each_member's_sign": {"agree": 6, "disagree": 0}, "on_each_pair's_order": {"agree": 15, "disagree": 0}, "mean_difference": -0.04, "mean_absolute_difference_as_percent_of_the_mean_size": 9.5, "mean_absolute_difference_in_changes_between_members_as_percent_of_their_mean_size": 15.2}}}, {"quantity": "the atom's binding energy in the deepest minimum that was found at the opening with the sheet's atoms in their places, from the free atom (positive where it binds), in eV", "methods_and_checks": ["Plane-wave PAW DFT in VASP 6.6.1, on a neutral, free-standing sheet. r²SCAN+rVV10 (in TaS₂ and NbS₂, rev-vdW-DF2) relaxed the minima and paths, which the learned potential PET-MAD-S 1.6 proposed, and the other functionals are single points at its structures. Energies are static, with no zero-point terms. This kind missed its only measured barrier: r²SCAN+rVV10 gives 4.2 eV for H through flat graphene, four times the 1.0 eV that one lab infers for it (Sun et al., arXiv:1912.09220), perhaps of another process. H's binding to graphene is within 3% of a value inferred from its lifetime on graphite, and Si's bond in graphene's vacancy within 4% of its imaged length. Six of seven observed sites or moments are right. The exception is H on h-BN, which is seen on B in a thin film, and here rests unbonded. Nothing is checked for the chalcogenides, or for a barrier at a defect. The search can miss a lower path or minimum. Two random cases that were searched again, harder and from another seed, gave the same within 1 meV, which is too few to say how often. The cell's size is still untested for atoms. The other functionals are at the main one's lattice constant, so part of their spread is strain. In graphene and h-BN, RPBE gains about 0.8 eV for each Å by which the sheet's bonds lengthen in all, which can be most of a low barrier, and rev-vdW-DF2 a third of that. "], "members": [{"member": "graphene", "r²SCAN+rVV10": 0.57, "HSE06+D3(BJ)": 0.54, "rev-vdW-DF2": 0.68, "RPBE+D3(0)": 0.43}, {"member": "hexagonal bilayer SiO₂", "r²SCAN+rVV10": 0.32, "HSE06+D3(BJ)": 0.37, "rev-vdW-DF2": 0.36, "RPBE+D3(0)": 0.25}, {"member": "monolayer 1H-MoS₂", "note": "In r²SCAN+rVV10 a minimum with an atom of the sheet out of its place lies 0.92 eV deeper.", "r²SCAN+rVV10": 1.53, "HSE06+D3(BJ)": 1.67, "rev-vdW-DF2": 1.55, "RPBE+D3(0)": 1.58}, {"member": "monolayer 1H-WSe₂", "note": "In r²SCAN+rVV10 a minimum with an atom of the sheet out of its place lies 1.41 eV deeper.", "r²SCAN+rVV10": 1.21, "HSE06+D3(BJ)": 1.38, "rev-vdW-DF2": 1.25, "RPBE+D3(0)": 1.31}, {"member": "monolayer 1H-WS₂", "note": "In r²SCAN+rVV10 a minimum with an atom of the sheet out of its place lies 0.84 eV deeper.", "r²SCAN+rVV10": 1.33, "HSE06+D3(BJ)": 1.46, "rev-vdW-DF2": 1.36, "RPBE+D3(0)": 1.41}, {"member": "monolayer h-BN", "r²SCAN+rVV10": 0.75, "HSE06+D3(BJ)": 0.78, "rev-vdW-DF2": 0.77, "RPBE+D3(0)": 0.66}], "agreement": {"margin": 0.1, "all methods": {"on_each_member's_sign": {"agree": 6, "disagree": 0}, "on_each_pair's_order": {"agree": 13, "disagree": 0, "too_close_to_tell": 2}}, "HSE06+D3(BJ) against r²SCAN+rVV10": {"on_each_member's_sign": {"agree": 6, "disagree": 0}, "on_each_pair's_order": {"agree": 14, "disagree": 0, "too_close_to_tell": 1}, "mean_difference": 0.0817, "mean_absolute_difference_as_percent_of_the_mean_size": 9.6, "mean_absolute_difference_in_changes_between_members_as_percent_of_their_mean_size": 16.0}, "rev-vdW-DF2 against r²SCAN+rVV10": {"on_each_member's_sign": {"agree": 6, "disagree": 0}, "on_each_pair's_order": {"agree": 14, "disagree": 0, "too_close_to_tell": 1}, "mean_difference": 0.0433, "mean_absolute_difference_as_percent_of_the_mean_size": 4.6, "mean_absolute_difference_in_changes_between_members_as_percent_of_their_mean_size": 5.9}, "RPBE+D3(0) against r²SCAN+rVV10": {"on_each_member's_sign": {"agree": 6, "disagree": 0}, "on_each_pair's_order": {"agree": 14, "disagree": 0, "too_close_to_tell": 1}, "mean_difference": -0.0117, "mean_absolute_difference_as_percent_of_the_mean_size": 9.3, "mean_absolute_difference_in_changes_between_members_as_percent_of_their_mean_size": 20.8}}}]}